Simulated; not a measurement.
{"formula": "Ba2YNbO6", "space_group": "Fm-3m", "property": "phonon spectrum", "method": {"name": "harmonic phonons by finite displacements in r²SCAN", "program": "Our DFT code for the forces and phonopy 4.13 for the interpolation, with our own scripts for the force constants and sums", "known_error": "In our tests of r²SCAN, 11 of 136 crystals with a measured structure had an imaginary mode, and in 7 crystals whose lowest mode was at 20i to 73i cm⁻¹, VASP's lay within 9 cm⁻¹ of it."}, "notes": ["The force constants are from frozen waves at 8 distinct wavevectors, on a superlattice that is at least 23 Å across.", "The LO–TO splitting is from Born charges and ε∞ found by perturbation theory in our DFT code with r²SCAN.", "The zone's boundary is listed only where a wave doubles the cell.", "The dispersion's lines are in the reciprocal axes of the conventional cell, and run from Γ up to the wave that doubles the primitive cell. At ζ = 0 the longitudinal modes have their shift for that direction.", "A negative frequency is an imaginary one.", "The remaining notes are on the crystal's structure and ground state.", "In a wide-gap oxide of Ti, V, Nb, Ta, Mo or W, the gap in r²SCAN is typically 0 to 15% below the measured edge of absorption, by our tests."], "caution": "Some of these results are doubtful; see the notes after them.", "structure": {"cell": {"a": 8.46}, "sites": [["Ba", "8c", 0.25, 0.25, 0.25], ["Y", "4a", 0, 0, 0], ["Nb", "4b", 0.5, 0.5, 0.5], ["O", "24e", 0.2641, 0, 0]], "relaxed_in": "r²SCAN", "starting_structure": "a measured one from the Crystallography Open Database"}, "values": {"has_imaginary_modes": true, "most_imaginary_frequency_cm-1": -79, "most_imaginary_at": "Γ", "highest_frequency_cm-1": 808, "optical_frequencies_at_gamma_cm-1": [-79, -79, -79, 90, 90, 90, 93, 93, 93, 178, 178, 178, 198, 198, 198, 307, 307, 307, 372, 372, 372, 520, 520, 520, 546, 546, 808], "frequencies_at_zone_boundary_cm-1": {"X": [-21, 70, 70, 74, 74, 74, 111, 111, 128, 138, 195, 195, 199, 199, 200, 200, 214, 216, 323, 323, 347, 347, 409, 423, 508, 508, 511, 554, 709, 788], "L": [73, 73, 75, 75, 77, 89, 95, 112, 112, 134, 134, 145, 205, 221, 221, 223, 240, 240, 306, 306, 344, 344, 399, 403, 526, 526, 544, 544, 742, 784]}, "dispersion_cm-1": {"(ζ, 0, 0)": {"ζ = 0": [-79, -79, -79, 0, 0, 0, 90, 90, 93, 93, 93, 130, 178, 178, 178, 198, 198, 287, 307, 307, 372, 372, 372, 382, 520, 520, 546, 546, 705, 808], "ζ = 1/2": [-58, 53, 53, 80, 80, 84, 98, 98, 102, 107, 107, 176, 194, 194, 199, 210, 210, 224, 313, 313, 361, 361, 392, 403, 514, 514, 535, 550, 713, 798], "ζ = 1": [-21, 70, 70, 74, 74, 74, 111, 111, 128, 138, 195, 195, 199, 199, 200, 200, 214, 216, 323, 323, 347, 347, 409, 423, 508, 508, 511, 554, 709, 788]}, "(ζ, ζ, 0)": {"ζ = 0": [-79, -79, -79, 0, 0, 0, 90, 90, 93, 93, 93, 130, 178, 178, 178, 198, 198, 287, 307, 307, 372, 372, 372, 382, 520, 520, 546, 546, 705, 808], "ζ = 1/2": [64, 66, 73, 80, 83, 92, 96, 107, 118, 124, 134, 173, 178, 215, 219, 221, 224, 250, 300, 314, 343, 350, 403, 406, 511, 525, 544, 545, 729, 788], "ζ = 1": [-21, 70, 70, 74, 74, 74, 111, 111, 128, 138, 195, 195, 199, 199, 200, 200, 214, 216, 323, 323, 347, 347, 409, 423, 508, 508, 511, 554, 709, 788]}, "(ζ, ζ, ζ)": {"ζ = 0": [-79, -79, -79, 0, 0, 0, 90, 90, 93, 93, 93, 130, 178, 178, 178, 198, 198, 287, 307, 307, 372, 372, 372, 382, 520, 520, 546, 546, 705, 808], "ζ = 1/4": [-12, 50, 50, 57, 57, 80, 87, 87, 93, 112, 112, 139, 167, 201, 201, 224, 224, 269, 299, 299, 363, 363, 386, 394, 523, 523, 545, 545, 720, 800], "ζ = 1/2": [73, 73, 75, 75, 77, 89, 95, 112, 112, 134, 134, 145, 205, 221, 221, 223, 240, 240, 306, 306, 344, 344, 399, 403, 526, 526, 544, 544, 742, 784]}}, "density_of_states": {"bin_width_cm-1": 50, "percent_of_modes": [1, 22, 12, 10, 13, 2, 11, 4, 5, 0, 12, 1, 0, 0, 3, 3, 0], "percent_imaginary": 0.9}, "mean_frequency_cm-1": null, "zero_point_energy_meV_per_atom": null, "vibrational_entropy_J_per_K_mol_atoms": null, "isochoric_heat_capacity_J_per_K_mol_atoms": null}, "measured": ["The measured heat capacity is 20.49 J/(K·mol of atoms), at 300 K, by differential scanning calorimetry (Solodovnikov et al., Ceramics International, 2026).", "The measured highest Raman-active phonon that isn't an LO mode is about 806 cm⁻¹, by Raman scattering, on a polycrystal (Solodovnikov et al., Ceramics International, 2026).", "A measured heat capacity is at constant pressure, and so tends to lie above one at constant volume. It also includes any share of the spins and of the conduction electrons.", "A measured frequency includes anharmonicity, which a harmonic one leaves out, and a mode that the measurement doesn't see can lie higher."], "ground_state": {"method": "r²SCAN", "program": "our DFT code", "energy_above_hull_meV_per_atom": 0, "magnetic_order": "none"}, "notes_on_the_results": {"notes": ["There are imaginary modes at 4 of the 8 wavevectors that were calculated. The lowest calculated mode is 79i cm⁻¹ at Γ. It has 100% of its kinetic energy on O. O moves furthest. So the crystal would distort at 0 K, unless zero-point motion prevents it. Heat can make such a structure stable, which harmonic phonons can't show.", "The optical frequencies at Γ are without the shift of the longitudinal modes, which takes none above the highest.", "The sums over the modes don't count as values, since they need every mode to be real. With every imaginary mode, which is 0.9% of all, taken as a real one of the same size, the sums over the zone give a mean frequency of 274 cm⁻¹, a zero-point energy of 51.0 meV per atom, and at 298 K an entropy of 27.3 and a heat capacity of 20.8 J/(K·mol of atoms). The lowest gap in the spectrum runs from 423 to 508 cm⁻¹."]}, "run_times": {"this_property": ["Our DFT code, r²SCAN single point, 13 runs: from 4 s (10 atoms, 4×4×4 k-mesh) to 21 s (20 atoms, 32 k-points) on 4 vCPUs (AMD EPYC), summing to 3.2 min.", "Our DFT code, r²SCAN single point, 25 runs (40 atoms, 16 k-points): 12 to 18 s each on 16 vCPUs (AMD EPYC), summing to 6.2 min.", "Our DFT code, r²SCAN DFPT permittivity and Born charges with their ground state (10 atoms, 4×4×4 k-mesh, further k-points of its own for the field's response): 11 s on 4 vCPUs (AMD EPYC).", "phonopy, phonon spectrum and thermal properties from given force constants (10 atoms): 2 s on 4 vCPUs (Intel Xeon).", "phonopy, phonon density of states from given force constants (10 atoms): 4 s on 4 vCPUs (Intel Xeon).", "phonopy, phonon dispersion from given force constants (10 atoms): 2 s on 4 vCPUs (Intel Xeon).", "Together these used 1.9 vCPU-hours."]}}